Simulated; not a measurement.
{"formula": "K2Se2O5", "space_group": "P1", "property": "band gap", "method": {"name": "HSE06, without phonons or spin–orbit coupling, but for the values that name the coupling", "program": "dft", "known_error": "In our tests on crystals other than halides to which it gave 4 to 6 eV, HSE06 missed 14 measured band gaps by 0.4 eV on average, nearly always too narrow, and 28 edges of absorption by as much, either way."}, "notes": ["Coordinates of k are in the reciprocal axes of the conventional cell."], "caution": "The crystal's structure or ground state is in some doubt; see the notes after the results.", "values": {"band_gap_eV": 4.87, "gap_type": "indirect", "valence_top_at": "zone-boundary point k = (0.5, 0.5, −0.5)", "conduction_bottom_at": "zone-boundary point k = (0, 0.5, −0.5)", "least_direct_gap_eV": 5.17, "least_direct_gap_at": "zone-boundary point k = (0, 0.5, −0.5)", "band_gap_with_spin_orbit_eV": 4.86}, "structure": {"cell": {"a": 4.144, "b": 6.262, "c": 7.583, "alpha": 106.19, "beta": 99.85, "gamma": 90.23}, "sites": [["K", "1a", 0, 0, 0], ["K", "1a", 0.4053, 0.5939, 0.2957], ["Se", "1a", 0.019, 0.2117, 0.4778], ["Se", "1a", 0.5859, 0.4518, 0.8374], ["O", "1a", 0.2459, 1.0088, 0.3846], ["O", "1a", 0.3291, 0.4456, 0.6125], ["O", "1a", 0.4099, 0.2523, 0.8993], ["O", "1a", 0.4851, 0.6924, 0.9715], ["O", "1a", 0.8959, 0.33, 0.3088]], "relaxed_in": "r²SCAN", "starting_structure": "a calculated one from the Alexandria database"}, "ground_state": {"method": "r²SCAN", "program": "dft", "energy_above_hull_meV_per_atom": 39, "band_gap_eV": 3.91, "magnetic_order": "none"}, "notes_on_the_results": {"notes": ["The gap with spin–orbit coupling is HSE06's, less the 0.01 eV that the coupling takes from the gap in r²SCAN on this structure.", "The remaining notes are on the crystal's structure and ground state.", "The crystal's relaxation moved far from the starting structure.", "The crystal lies 39 meV per atom above another structure of this formula, one from the Materials Project in space group Pbca."]}, "run_times": {"this_property": ["HSE06 single point with band energies (9 atoms, 36 k-points, bands at 4 k-points): 9 s on 16 vCPUs (AMD EPYC).", "r²SCAN+SOC single point with band energies (9 atoms, 54 k-points, with a search for the band edges over many further k-points): 15 s on 16 vCPUs (AMD EPYC).", "Together these used 6.4 vCPU-minutes.", "Of these, the runs added for a study of the band edges with spin–orbit coupling (methods run: r²SCAN+SOC) used 4.0 vCPU-minutes.", "A calculation may also rest on runs that weren't added for it."]}}